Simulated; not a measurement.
{"formula": "LiFe(PO4)(OH)", "space_group": "P-1", "property": "phonon spectrum", "method": {"name": "harmonic phonons by finite displacements in r²SCAN+U", "program": "The DFT code for the forces and phonopy 4.13 for the interpolation, with our own scripts for the force constants and sums", "known_error": "In our tests of r²SCAN on magnetic insulators, mostly with a U, the highest optical frequency at Γ, without any longitudinal shift, was typically 1% from the measured one and at worst 35% (17 crystals), and the entropy, which lacks the spins' part, up to 22% too low (4)."}, "notes": ["The force constants are from frozen waves at 8 distinct wavevectors, on a superlattice that is at least 10 Å across.", "The LO–TO splitting is from Born charges and ε∞ found by perturbation theory with PBEsol+U, on the crystal as relaxed in PBEsol+U, with a U of 3.5 eV on Fe, so the longitudinal modes and the highest frequency are less sure than the rest.", "The optical frequencies at Γ are without the shift of the longitudinal modes.", "The sums over the modes are given whether or not the crystal survives to each temperature, and leave out anharmonicity, thermal expansion and the spins' part.", "An instability between the calculated wavevectors could be missed, as could a weak one to a uniform strain.", "The Debye temperature is that of a Debye spectrum with the same mean frequency, and can lie far from the usual one, which rests on the sound waves.", "The dispersion's lines are in the reciprocal axes of the conventional cell, and run from Γ up to the wave that doubles the primitive cell. A point with * is interpolated, which is least sure for the lowest branches, and can make a real mode imaginary. At ζ = 0 the longitudinal modes have their shift for that direction.", "Wavevectors q are in the reciprocal axes of the conventional cell.", "The remaining notes are on the crystal's structure and ground state.", "In our tests on oxides, the gap in r²SCAN with a U missed measured ones by 0.5 eV on average, and was about as often too wide as too narrow.", "r²SCAN+U can choose the wrong magnetic order, or give one to a crystal that really has none."], "structure": {"cell": {"a": 5.111, "b": 5.358, "c": 7.305, "alpha": 106.32, "beta": 109.22, "gamma": 97.92}, "sites": [["Li", "2i", 0.2532, 0.6068, 0.1747], ["Fe", "1a", 0, 0, 0], ["Fe", "1b", 0, 0, 0.5], ["H", "2i", 0.3574, 0.0675, 0.3451], ["P", "2i", 0.3239, 0.6357, 0.77], ["O", "2i", 0.1131, 0.6543, 0.8815], ["O", "2i", 0.1611, 0.9537, 0.2775], ["O", "2i", 0.2665, 0.7856, 0.6164], ["O", "2i", 0.314, 0.34, 0.665], ["O", "2i", 0.3674, 0.2448, 0.0667]], "relaxed_in": "r²SCAN+U (U = 2.5 eV on Fe)", "starting_structure": "a measured one from the Crystallography Open Database"}, "values": {"has_imaginary_modes": false, "highest_frequency_cm-1": 3503, "optical_frequencies_at_gamma_cm-1": [130, 141, 154, 167, 186, 193, 204, 226, 243, 247, 250, 267, 267, 273, 284, 296, 299, 322, 336, 359, 365, 397, 402, 403, 435, 450, 454, 471, 479, 485, 500, 557, 569, 582, 593, 609, 615, 800, 804, 963, 974, 1007, 1010, 1015, 1022, 1036, 1070, 1075, 1118, 3469, 3471], "highest_longitudinal_frequency_at_gamma_cm-1": 3502, "frequencies_at_zone_boundary_cm-1": {"q = (0, 0, 1/2)": [80, 101, 108, 122, 141, 149, 160, 179, 185, 207, 210, 226, 247, 249, 265, 273, 281, 283, 315, 317, 324, 349, 369, 378, 398, 400, 413, 425, 453, 457, 473, 476, 513, 524, 559, 570, 586, 590, 613, 619, 804, 806, 963, 974, 1010, 1011, 1023, 1030, 1067, 1079, 1107, 1131, 3469, 3474], "q = (1/2, 0, 0)": [90, 99, 122, 145, 149, 163, 187, 199, 210, 210, 225, 235, 243, 253, 258, 278, 284, 288, 288, 295, 325, 336, 358, 358, 398, 400, 424, 433, 452, 460, 480, 487, 488, 504, 555, 572, 575, 607, 611, 627, 804, 806, 974, 981, 985, 1023, 1026, 1032, 1039, 1090, 1115, 1134, 3469, 3497], "q = (0, 1/2, 0)": [94, 111, 132, 150, 154, 159, 181, 199, 206, 208, 218, 220, 252, 255, 262, 270, 277, 286, 288, 305, 309, 336, 345, 369, 396, 412, 419, 424, 458, 467, 476, 488, 490, 499, 561, 568, 587, 597, 599, 634, 805, 811, 959, 966, 1008, 1008, 1020, 1043, 1052, 1084, 1102, 1162, 3469, 3475], "q = (0, 1/2, 1/2)": [103, 108, 132, 137, 153, 176, 187, 192, 199, 205, 211, 232, 245, 260, 262, 267, 274, 289, 302, 303, 311, 331, 364, 381, 387, 400, 415, 420, 456, 459, 478, 482, 501, 526, 549, 579, 591, 595, 606, 631, 802, 810, 966, 966, 998, 1007, 1018, 1023, 1057, 1093, 1093, 1162, 3468, 3476], "q = (1/2, 0, 1/2)": [106, 108, 115, 158, 162, 169, 175, 188, 190, 223, 231, 232, 243, 260, 273, 274, 279, 280, 296, 314, 324, 329, 344, 376, 402, 404, 413, 421, 446, 455, 461, 478, 504, 518, 561, 573, 581, 606, 610, 626, 804, 810, 971, 977, 1000, 1013, 1029, 1035, 1051, 1089, 1103, 1129, 3473, 3489], "q = (1/2, 1/2, 0)": [122, 130, 151, 157, 165, 184, 191, 195, 213, 217, 225, 226, 233, 254, 262, 267, 277, 282, 299, 313, 326, 336, 346, 364, 403, 406, 414, 430, 438, 449, 477, 484, 505, 511, 554, 575, 585, 593, 613, 618, 804, 804, 972, 975, 995, 1001, 1035, 1035, 1047, 1094, 1118, 1139, 3470, 3487], "q = (1/2, 1/2, 1/2)": [126, 137, 146, 160, 169, 177, 182, 193, 204, 217, 222, 228, 239, 240, 258, 265, 283, 292, 314, 318, 331, 332, 351, 390, 391, 404, 413, 414, 435, 445, 475, 477, 520, 526, 565, 568, 577, 590, 607, 626, 803, 803, 973, 975, 992, 992, 1033, 1048, 1060, 1082, 1118, 1129, 3473, 3481]}, "dispersion_cm-1": {"(ζ, 0, 0)": {"ζ = 0": [0, 0, 0, 130, 141, 156, 167, 186, 193, 204, 232, 243, 247, 250, 267, 269, 282, 284, 296, 299, 322, 336, 365, 387, 397, 403, 425, 450, 454, 469, 471, 483, 500, 503, 557, 569, 586, 593, 612, 615, 802, 804, 974, 979, 1010, 1015, 1022, 1032, 1070, 1075, 1115, 1118, 3469, 3503], "ζ = 1/4*": [57, 76, 111, 131, 144, 167, 176, 193, 198, 210, 218, 232, 241, 254, 257, 275, 281, 284, 295, 311, 322, 330, 359, 377, 398, 402, 425, 439, 457, 460, 477, 482, 497, 504, 553, 568, 584, 598, 612, 625, 802, 805, 974, 979, 1000, 1020, 1025, 1032, 1048, 1087, 1114, 1126, 3469, 3500], "ζ = 1/2": [90, 99, 122, 145, 149, 163, 187, 199, 210, 210, 225, 235, 243, 253, 258, 278, 284, 288, 288, 295, 325, 336, 358, 358, 398, 400, 424, 433, 452, 460, 480, 487, 488, 504, 555, 572, 575, 607, 611, 627, 804, 806, 974, 981, 985, 1023, 1026, 1032, 1039, 1090, 1115, 1134, 3469, 3497]}, "(0, ζ, 0)": {"ζ = 0": [0, 0, 0, 130, 142, 155, 167, 186, 193, 204, 226, 243, 250, 258, 267, 271, 283, 284, 298, 299, 323, 347, 365, 397, 398, 403, 408, 449, 450, 454, 472, 481, 500, 500, 568, 569, 587, 593, 609, 615, 804, 812, 963, 974, 1010, 1012, 1022, 1026, 1069, 1075, 1118, 1137, 3469, 3476], "ζ = 1/4*": [64, 73, 127, 138, 152, 159, 168, 177, 200, 207, 216, 226, 247, 254, 267, 270, 276, 290, 296, 302, 325, 340, 359, 378, 400, 406, 416, 433, 454, 466, 474, 483, 495, 500, 564, 567, 584, 597, 603, 628, 804, 811, 962, 969, 1008, 1011, 1017, 1037, 1066, 1077, 1106, 1152, 3469, 3476], "ζ = 1/2": [94, 111, 132, 150, 154, 159, 181, 199, 206, 208, 218, 220, 252, 255, 262, 270, 277, 286, 288, 305, 309, 336, 345, 369, 396, 412, 419, 424, 458, 467, 476, 488, 490, 499, 561, 568, 587, 597, 599, 634, 805, 811, 959, 966, 1008, 1008, 1020, 1043, 1052, 1084, 1102, 1162, 3469, 3475]}, "(0, 0, ζ)": {"ζ = 0": [0, 0, 0, 130, 141, 155, 167, 186, 193, 218, 226, 243, 250, 251, 267, 271, 284, 292, 299, 299, 327, 348, 365, 369, 397, 403, 403, 443, 450, 454, 473, 481, 500, 530, 568, 569, 588, 593, 610, 615, 804, 805, 963, 974, 1010, 1011, 1022, 1028, 1069, 1075, 1109, 1118, 3469, 3474], "ζ = 1/4*": [52, 60, 84, 127, 133, 155, 165, 180, 200, 204, 219, 237, 249, 251, 268, 269, 279, 289, 302, 313, 328, 348, 369, 373, 396, 402, 407, 436, 452, 455, 473, 477, 507, 527, 563, 570, 587, 591, 612, 617, 804, 806, 963, 974, 1010, 1011, 1023, 1029, 1068, 1078, 1107, 1125, 3469, 3474], "ζ = 1/2": [80, 101, 108, 122, 141, 149, 160, 179, 185, 207, 210, 226, 247, 249, 265, 273, 281, 283, 315, 317, 324, 349, 369, 378, 398, 400, 413, 425, 453, 457, 473, 476, 513, 524, 559, 570, 586, 590, 613, 619, 804, 806, 963, 974, 1010, 1011, 1023, 1030, 1067, 1079, 1107, 1131, 3469, 3474]}}, "density_of_states": {"bin_width_cm-1": 200, "percent_of_modes": [16, 31, 24, 4, 9, 14, 0, 0, 0, 0, 0, 0, 0, 0, 0, 0, 0, 4]}, "mean_frequency_cm-1": 605, "mean_frequency_by_element_cm-1": {"Li": 356, "Fe": 252, "H": 1702, "P": 640, "O": 498}, "debye_temperature_of_the_mean_frequency_K": 1160, "widest_gap_cm-1": 2304, "branch_groups": [{"branches": 34, "range_cm-1": [0, 538], "kinetic_energy_percent": {"O": 58, "Fe": 17, "Li": 17}}, {"branches": 6, "range_cm-1": [545, 634], "kinetic_energy_percent": {"O": 70, "P": 23}}, {"branches": 2, "range_cm-1": [800, 821], "kinetic_energy_percent": {"H": 89}}, {"branches": 10, "range_cm-1": [959, 1164], "kinetic_energy_percent": {"O": 56, "P": 24, "H": 19}}, {"branches": 2, "range_cm-1": [3468, 3503], "kinetic_energy_percent": {"H": 94}}], "zero_point_energy_meV_per_atom": 112.4, "vibrational_free_energy_meV_per_atom": {"50 K": 112, "100 K": 112, "200 K": 106, "298 K": 95, "600 K": 30, "1000 K": -106}, "vibrational_entropy_J_per_K_mol_atoms": {"50 K": 0.5, "100 K": 2.6, "200 K": 8.4, "298 K": 13.9, "600 K": 26.8, "1000 K": 38.0}, "isochoric_heat_capacity_J_per_K_mol_atoms": {"50 K": 1.4, "100 K": 5.3, "200 K": 11.7, "298 K": 15.6, "600 K": 20.8, "1000 K": 22.9}, "isochoric_specific_heat_at_298_K_J_per_g_K": 0.803, "mean_on_site_force_constant_N_per_m": {"Li": 58, "Fe": 267, "H": 259, "P": 990, "O": 349}, "rms_displacement_along_one_axis_at_298_K_Å": {"Li": 0.121, "Fe": 0.068, "H": 0.144, "P": 0.064, "O": 0.085}, "rms_displacement_along_one_axis_at_0_K_Å": {"Li": 0.088, "Fe": 0.039, "H": 0.128, "P": 0.039, "O": 0.057}, "rms_displacement_by_axis_at_298_K_Å": {"Li": {"a": 0.111, "b": 0.104, "c": 0.147}, "Fe": {"a": 0.07, "b": 0.067, "c": 0.069}, "H": {"a": 0.14, "b": 0.16, "c": 0.145}, "P": {"a": 0.059, "b": 0.061, "c": 0.07}, "O": {"a": 0.081, "b": 0.083, "c": 0.089}}}, "measured": ["Measured: highest zone-centre phonon 3270 cm⁻¹ (powder, FTIR absorption in a KBr pellet)."], "ground_state": {"method": "r²SCAN+U", "program": "dft", "energy_above_hull_meV_per_atom": 0, "magnetic_order": "antiferromagnetic"}, "notes_on_the_results": {"notes": ["The zone's boundary is listed only where a wave doubles the cell. The softest mode there has 52% of its kinetic energy on O, 24% on Fe and 19% on P, and moves the atoms mostly along a. O moves furthest.", "The forces are those of its calculated antiferromagnetic order at 0 K."]}, "run_times": {"this_property": ["r²SCAN+U single point, 259 runs (spin-polarised): from 14 s (36 atoms, 48 k-points) to 48 s (72 atoms, 24 k-points) on 16 vCPUs, summing to 2.0 h.", "PBEsol+U single point, 2 runs (36 atoms, spin-polarised): 9 s (36 k-points) and 22 s (120 k-points) on 16 vCPUs.", "PBEsol+U relaxation (36 atoms, 36 k-points, spin-polarised, 7 steps): 25 s on 16 vCPUs (AMD EPYC).", "PBEsol+U single point with band energies, 2 runs (36 atoms, 120 k-points, spin-polarised): 34 s (bands at 52 k-points) and 55 s (bands at 131 k-points) on 16 vCPUs (AMD EPYC).", "PBEsol+U DFPT permittivity and Born charges with their ground state (36 atoms, 48 k-points, further k-points of its own for the field's response, spin-polarised): 67 s on 16 vCPUs (AMD EPYC).", "phonopy, phonon spectrum and thermal properties from given force constants (18 atoms): 11 s on 4 vCPUs (AMD EPYC).", "phonopy, phonon density of states from given force constants (18 atoms): 5 s on 4 vCPUs (AMD EPYC).", "phonopy, phonon dispersion from given force constants (18 atoms): 2 s on 4 vCPUs (AMD EPYC).", "Together these used 34 vCPU-hours."]}}